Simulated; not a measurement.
{"series": "dmpd* → CH3C(CH)CHC(CH2)CH3* + H* (dmpd is 2,4-dimethylpentadienyl, C7H11), on the clean faces of conductors", "what_changes": "the face", "about": "These values are gathered from the members' own records, and the series may have further members that aren't given here. A pair of members is compared in the methods that have both. The methods disagree on it if two put it in opposite orders, each by more than any stated margin, and it's otherwise too close to tell if one is within that margin. Signs are counted likewise. A percentage is null where the mean size is within the margin. Agreement between methods doesn't show that they're right.", "quantities": [{"quantity": "the reaction's energy, in eV", "methods_and_checks": ["Plane-wave PAW DFT. rev-vdW-DF2 made the structures and vibrations, from starts that learned potentials proposed, and r²SCAN+rVV10, optB88-vdW and RPBE are single points on those structures. optB88-vdW is close kin to rev-vdW-DF2, so their agreement shows little, and RPBE has no dispersion, so it binds large fragments too weakly. A star marks what is adsorbed. Each fragment is alone in its cell on a clean face, where a film that grows is crowded and rough. Energies are electronic, with no zero-point energy unless they say so. Against 9 binding energies of H, O and small molecules on Ru, Rh and Ir, derived from measurements, the mean absolute error was 0.33 eV (29% of the mean size) in rev-vdW-DF2, 0.49 (43%) in r²SCAN+rVV10, 0.33 (29%) in optB88-vdW and 0.29 (25%) in RPBE. In rev-vdW-DF2, all of them were too strong. RPBE's error is mostly that of NH₃ and two alkanes, which it binds too weakly or not at all. In rev-vdW-DF2, 7 differences between them of over 0.2 eV (0.61 on average) were 25% off, and 100% had the right sign. So rev-vdW-DF2 missed our pass mark (0.2 eV and 25%, with differences under 50% off and 85% right in sign). Trends between faces are barely tested. No measured case had a halogen, a precursor or a large ligand, or was on Mo or a compound."], "members": [{"member": "Ru(0001)", "rev-vdW-DF2": -0.44, "r²SCAN+rVV10": -0.46, "optB88-vdW": -0.41, "RPBE": -0.43}, {"member": "Ru(10-15)", "rev-vdW-DF2": 0.35, "r²SCAN+rVV10": 0.31, "optB88-vdW": 0.52, "RPBE": 0.62}], "agreement": {"margin": 0.05, "all methods but RPBE": {"on_each_member's_sign": {"agree": 2, "disagree": 0}, "on_each_pair's_order": {"agree": 1, "disagree": 0}}, "all methods": {"on_each_member's_sign": {"agree": 2, "disagree": 0}, "on_each_pair's_order": {"agree": 1, "disagree": 0}}, "r²SCAN+rVV10 against rev-vdW-DF2": {"on_each_member's_sign": {"agree": 2, "disagree": 0}, "on_each_pair's_order": {"agree": 1, "disagree": 0}, "mean_difference": -0.03, "mean_absolute_difference_as_percent_of_the_mean_size": 7.6, "mean_absolute_difference_in_changes_between_members_as_percent_of_their_mean_size": 2.5}, "optB88-vdW against rev-vdW-DF2": {"on_each_member's_sign": {"agree": 2, "disagree": 0}, "on_each_pair's_order": {"agree": 1, "disagree": 0}, "mean_difference": 0.1, "mean_absolute_difference_as_percent_of_the_mean_size": 25.3, "mean_absolute_difference_in_changes_between_members_as_percent_of_their_mean_size": 17.7}, "RPBE against rev-vdW-DF2": {"on_each_member's_sign": {"agree": 2, "disagree": 0}, "on_each_pair's_order": {"agree": 1, "disagree": 0}, "mean_difference": 0.14, "mean_absolute_difference_as_percent_of_the_mean_size": 35.4, "mean_absolute_difference_in_changes_between_members_as_percent_of_their_mean_size": 32.9}}}, {"quantity": "the barrier, as the rise from the reactants to the highest of them, the top and the products, in eV", "methods_and_checks": ["Plane-wave PAW DFT. rev-vdW-DF2 made the structures and vibrations, from starts that learned potentials proposed, and r²SCAN+rVV10, optB88-vdW and RPBE are single points on those structures. optB88-vdW is close kin to rev-vdW-DF2, so their agreement shows little, and RPBE has no dispersion, so it binds large fragments too weakly. A star marks what is adsorbed. Each fragment is alone in its cell on a clean face, where a film that grows is crowded and rough. Energies are electronic, with no zero-point energy unless they say so. Against 15 barriers of small molecules on Ru, Rh, Ir and NiAl, derived from measurements (three are those of functionals that match molecular beams, one of them RPBE), the mean absolute error was 0.41 eV (46% of the mean size) in rev-vdW-DF2, 0.50 (55%) in r²SCAN+rVV10, 0.35 (39%) in optB88-vdW and 0.16 (18%) in RPBE. On average rev-vdW-DF2 put the 7 from the gas 0.56 eV (77%) too low, the 5 splittings on the surface 0.29 eV (31%) too low and the 3 recombinations 0.28 eV (22%) too high. In rev-vdW-DF2, 29 differences between them of over 0.2 eV (0.87 on average) were 58% off, and 86% had the right sign. So rev-vdW-DF2 missed our pass mark (0.2 eV and 25%, with differences under 50% off and 85% right in sign). RPBE met it. Trends between faces are barely tested. No measured case had a halogen, a precursor or a large ligand, or was on Mo or a silicide."], "members": [{"member": "Ru(0001)", "rev-vdW-DF2": 0.32, "r²SCAN+rVV10": 0.3, "optB88-vdW": 0.39, "RPBE": 0.35}, {"member": "Ru(10-15)", "rev-vdW-DF2": 0.79, "r²SCAN+rVV10": 0.82, "optB88-vdW": 0.83, "RPBE": 0.77}], "agreement": {"margin": 0.05, "all methods but RPBE": {"on_each_member's_sign": {"agree": 2, "disagree": 0}, "on_each_pair's_order": {"agree": 1, "disagree": 0}}, "all methods": {"on_each_member's_sign": {"agree": 2, "disagree": 0}, "on_each_pair's_order": {"agree": 1, "disagree": 0}}, "r²SCAN+rVV10 against rev-vdW-DF2": {"on_each_member's_sign": {"agree": 2, "disagree": 0}, "on_each_pair's_order": {"agree": 1, "disagree": 0}, "mean_difference": 0.005, "mean_absolute_difference_as_percent_of_the_mean_size": 4.5, "mean_absolute_difference_in_changes_between_members_as_percent_of_their_mean_size": 10.6}, "optB88-vdW against rev-vdW-DF2": {"on_each_member's_sign": {"agree": 2, "disagree": 0}, "on_each_pair's_order": {"agree": 1, "disagree": 0}, "mean_difference": 0.055, "mean_absolute_difference_as_percent_of_the_mean_size": 9.9, "mean_absolute_difference_in_changes_between_members_as_percent_of_their_mean_size": 6.4}, "RPBE against rev-vdW-DF2": {"on_each_member's_sign": {"agree": 2, "disagree": 0}, "on_each_pair's_order": {"agree": 1, "disagree": 0}, "mean_difference": 0.005, "mean_absolute_difference_as_percent_of_the_mean_size": 4.5, "mean_absolute_difference_in_changes_between_members_as_percent_of_their_mean_size": 10.6}}}]}